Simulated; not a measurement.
{"formula": "Ba2ZnPN", "space_group": "P2_1/m", "property": "band gap", "method": {"name": "HSE06, without phonons or spin–orbit coupling, but for the values that name the coupling", "program": "dft", "known_error": "In our tests on 150 semiconductors to which it gave 1 to 4 eV, HSE06 missed the measured gap by 0.3 eV on average, and was up to about 1 eV too narrow in ionic ones."}, "notes": ["HSE06's band edges were sought on its k-mesh, at points where the ground state's bands lie at or near their edges, and where its own levels pointed to a narrower gap. So a place that symmetry doesn't fix is usually taken from those bands, and is only rough.", "Coordinates of k are in the reciprocal axes of the conventional cell."], "structure": {"cell": {"a": 7.034, "b": 4.08, "c": 9.05, "beta": 108.22}, "sites": [["Ba", "2e", 0.1811, 0.25, 0.3814], ["Ba", "2e", 0.2114, 0.25, 0.9633], ["Zn", "2e", 0.5343, 0.25, 0.7462], ["P", "2e", 0.655, 0.25, 0.3018], ["N", "2e", 0.822, 0.25, 0.827]], "relaxed_in": "r²SCAN+rVV10", "starting_structure": "a calculated one from the Alexandria database"}, "values": {"band_gap_eV": 1.44, "gap_type": "indirect", "valence_top_at": "zone-boundary point k = (0.5, 0, 0)", "conduction_bottom_at": "near k = (0.35, 0.47, −0.32)", "least_direct_gap_eV": 1.5, "least_direct_gap_at": "Γ", "band_gap_with_spin_orbit_eV": 1.43}, "ground_state": {"method": "r²SCAN+rVV10", "program": "dft", "energy_above_hull_meV_per_atom": 30, "band_gap_eV": 0.92, "magnetic_order": "none"}, "notes_on_the_results": {"notes": ["The gap with spin–orbit coupling is HSE06's, less the 0.01 eV that the coupling takes from the gap in r²SCAN on this structure."]}, "run_times": {"this_property": ["HSE06 single point with band energies (10 atoms, 70 k-points, bands at 10 k-points): 34 s on 16 vCPUs (AMD EPYC).", "r²SCAN single point, 2 runs (10 atoms): 8 s (36 k-points) and 15 s (144 k-points) on 4 vCPUs (AMD EPYC).", "r²SCAN single point with band energies (10 atoms, 96 k-points, bands at 155 k-points): 11 s on 16 vCPUs (AMD EPYC).", "r²SCAN single point with band energies, 3 runs (10 atoms, 96 k-points): from 12 s to 15 s (both of those: bands at 15 k-points) on 4 vCPUs (AMD EPYC), summing to 41 s.", "r²SCAN+SOC single point with band energies (10 atoms, 60 k-points, with a search for the band edges over many further k-points): 16 s on 16 vCPUs (AMD EPYC).", "Together these used 21 vCPU-minutes.", "Of these, the runs added for a study of the band edges with spin–orbit coupling (methods run: r²SCAN, r²SCAN+SOC) used 11 vCPU-minutes.", "A calculation may also rest on runs that weren't added for it."]}}